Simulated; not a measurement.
{"formula": "Hf3Pd7", "space_group": "C2/m", "property": "electric field gradients and quadrupole couplings", "method": {"name": "r²SCAN", "program": "our DFT code", "known_error": "In our tests on 74 crystals, 83 quadrupole couplings of various elements lay typically 10% from the measured ones, and within 25% four times in five, though small ones can be far off."}, "notes": ["The gradients are for atoms at rest. Vzz is the tensor's principal value of largest size. A coupling is the size of eQVzz/h, for the isotope's tabulated quadrupole moment Q (Stone, IAEA, INDC(NDS)-0833, 2021). A site's number counts its element's sites in the structure's order.", "Spin–orbit coupling is left out, which can move the gradients at and beside Hf. In our tests it moved some heavy elements' by next to nothing, and Bi's in Bi₂Se₃ by over half.", "At Pd1, Pd2, Pd3 and Pd4, a coarser mesh of k-points may change the gradient by up to a quarter, or by 0.04 × 10²¹ V/m² where it is small."], "caution": "Some of these results are doubtful; see the notes after them.", "structure": {"cell": {"a": 14.679, "b": 4.015, "c": 5.67, "beta": 102.93}, "sites": [["Hf", "2a", 0, 0, 0], ["Hf", "4i", 0.191, 0, 0.6274], ["Pd", "2c", 0, 0, 0.5], ["Pd", "4i", 0.2001, 0, 0.1225], ["Pd", "4i", 0.3987, 0, 0.6903], ["Pd", "4i", 0.4038, 0, 0.1946]], "relaxed_in": "r²SCAN", "starting_structure": "a calculated one from the Alexandria database"}, "values": {"sites": {"Hf1": {"Vzz_1e21_V_per_m2": -6.28, "asymmetry": 0.35, "Vzz_axis": "towards a neighbouring Pd", "isotope": "177Hf", "quadrupole_coupling_size_MHz": 511, "highest_NQR_line_MHz": 108}, "Hf2": {"Vzz_1e21_V_per_m2": 7.15, "asymmetry": 0.58, "Vzz_axis": "at 52° to its shortest bond (to Pd)", "isotope": "177Hf", "quadrupole_coupling_size_MHz": 582, "highest_NQR_line_MHz": 120}, "Pd1": {"Vzz_1e21_V_per_m2": -7.79, "asymmetry": 0.87, "isotope": "105Pd", "quadrupole_coupling_size_MHz": 124, "highest_NQR_line_MHz": 33.6}, "Pd2": {"Vzz_1e21_V_per_m2": 3.76, "asymmetry": 0.28, "isotope": "105Pd", "quadrupole_coupling_size_MHz": 59.9, "highest_NQR_line_MHz": 17.7}, "Pd3": {"Vzz_1e21_V_per_m2": -6.56, "asymmetry": 0.32, "isotope": "105Pd", "quadrupole_coupling_size_MHz": 105, "highest_NQR_line_MHz": 30.8}, "Pd4": {"Vzz_1e21_V_per_m2": -10.1, "asymmetry": 0.14, "isotope": "105Pd", "quadrupole_coupling_size_MHz": 161, "highest_NQR_line_MHz": 48.2}}}, "ground_state": {"method": "r²SCAN", "program": "our DFT code", "energy_above_hull_meV_per_atom": 52, "magnetic_order": "none"}, "notes_on_the_results": {"notes": ["The gradient at Pd1, Pd2, Pd3 and Pd4 is what is left of large parts that cancel. In our repeats of gradients over 0.3 × 10²¹ V/m² that passed our other checks, our DFT code's and VASP's sizes differed by over a quarter at 3 of 36 sites of Pd and 12 of 55 of Pt.", "Where the asymmetry is near 1, Vzz's sign and axis say little.", "The remaining notes are on the crystal's structure and ground state.", "Learned potentials relaxed some other structures of this formula and put them higher, and DFT didn't calculate them, so one may still be lower."]}, "run_times": {"this_property": ["Our DFT code, r²SCAN single point with electric field gradients, 2 runs (10 atoms): 23 s (1,296 k-points) and 54 s (2,646 k-points) on 16 vCPUs (AMD EPYC)."]}}